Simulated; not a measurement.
{"formula": "Cs3Rb2CeF9", "space_group": "P-3m1", "property": "refractive index and optical absorption", "method": {"name": "r²SCAN by independent particles, moved to HSE06's gap, without excitons, local fields, phonons or spin–orbit coupling", "program": "dft", "known_error": "In our tests on 54 crystals with direct gaps over 1.2 eV, it missed the refractive index measured below the gap by 3% on average, while Abbe numbers were about a quarter too high, and absorption near the edge was often only half the measured."}, "notes": ["r²SCAN misplaces the f levels of Ce, so the transitions from or to them are unreliable.", "The onsets share the error of HSE06's gap. In our three tests on gaps that end in an empty f level, HSE06 without spin–orbit coupling lay 0 to 1.1 eV above the measured optical gap.", "The remaining notes are on the crystal's structure and ground state.", "The gap of a halide in r²SCAN is typically 25 to 35% too narrow, by our tests."], "caution": "Some of these results are doubtful; see the notes after them.", "structure": {"cell": {"a": 7.083, "c": 8.752}, "sites": [["Cs", "1a", 0, 0, 0], ["Cs", "2d", "1/3", "2/3", 0.2299], ["Rb", "2d", "1/3", "2/3", 0.8042], ["Ce", "1b", 0, 0, 0.5], ["F", "3e", 0.5, 0, 0], ["F", "6i", 0.1395, 0.8605, 0.6505]], "relaxed_in": "r²SCAN", "starting_structure": "a calculated one from the Alexandria database"}, "values": {"refractive_index_at_long_wavelengths": 1.45, "electronic_permittivity": 2.1, "refractive_index_at_589_nm": 1.46, "refractive_index_at_589_nm_by_polarisation": {"across c": 1.46, "along c": 1.47}, "birefringence_at_long_wavelengths": 0.014, "birefringence_at_589_nm": 0.015, "abbe_number": 57, "onset_of_direct_absorption_at_1_per_μm_eV": 4.44, "onset_above_band_gap_eV": 0.63, "onset_of_direct_absorption_at_10_per_μm_eV": 6.11, "direct_absorption_at_589_nm_per_μm": 0, "efficiency_of_an_ideal_solar_cell_0.5_μm_thick_by_direct_absorption_percent": 0.0}, "ground_state": {"method": "r²SCAN", "program": "dft", "energy_above_hull_meV_per_atom": 59, "magnetic_order": "none"}, "notes_on_the_results": {"notes": ["Every transition is moved up by 1.90 eV, which makes the least direct gap 3.81 eV, as in HSE06. That is also its band gap.", "The transition across r²SCAN's least direct gap, at A, is forbidden or nearly so: its Kane energy 2|p|²/m is under 0.01 eV. No transition at that point up to 3.0 eV higher has a mean Kane energy of 1 eV.", "Direct absorption that is under 1 per μm, but can still matter in a thick piece, begins at the least direct gap of 3.81 eV.", "The polarisations' onsets lie close together: their spread, from where one reaches 1 per μm to where all do, is 0.01 eV.", "Up to 11 eV, the mean ε₂, smoothed by 0.1 eV, has 5 peaks, of which the lowest in energy and the most prominent are 0.24 at 4.6 eV, 0.82 at 6.2 eV, 1.6 at 7.2 eV and 1.6 at 8.1 eV.", "Spin–orbit coupling, which is left out, narrows the band gap by 0.08 eV, and may move the onsets by as much."]}, "run_times": {"this_property": ["HSE06 single point with band energies (15 atoms, 36 k-points, bands at 3 k-points): 85 s on 16 vCPUs (Intel Xeon).", "r²SCAN single point with independent-particle optics (15 atoms, 4×4×4 k-mesh, 142 bands, k·p interpolation between the k-points): 67 s on 4 vCPUs (Intel Xeon).", "r²SCAN single point with independent-particle optics (15 atoms, 4×4×4 k-mesh, 1 k-point for the optics, 39 empty bands): 44 s on 4 vCPUs (Intel Xeon).", "Together these used 30 vCPU-minutes."]}}